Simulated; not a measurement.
{"formula": "Sr2AlIrO6", "space_group": "Fm-3m", "property": "plasma frequency and Fermi velocity", "method": {"name": "r²SCAN", "program": "The DFT code and BoltzTraP2 26.3.1", "known_error": "In our tests on 28 metals, its plasma frequencies missed the measured ones by 13% in the median and were mostly too high, most of all in the magnets Fe and FeSn, at 1.7 and 2.6 times the measured."}, "notes": ["BoltzTraP2 interpolated the bands from 290 irreducible k-points. The sums over the Fermi surface are at 300 K, without spin–orbit coupling, averaged over magnetic domains. The plasma frequency is Drude's, unscreened. All electrons are taken to have one mean free path λ, which isn't calculated. Correlations that make electrons heavier are left out.", "These are the figures of the magnetic order that is given, and can change much with that order.", "The remaining notes are on the crystal's structure and ground state.", "Without a U, r²SCAN can turn an insulating oxide or halide with moments into a metal.", "The magnetic orders were compared without spin–orbit coupling, which is strong on Ir, and can change which is lowest.", "r²SCAN can give a metal moments that are too large, or that the real one lacks, and can choose the wrong order."], "caution": "The crystal's structure or ground state is in some doubt; see the notes after the results.", "values": {"plasma_frequency_eV": 2.11, "rms_fermi_velocity_1e5_m_per_s": 2.68, "resistivity_times_mean_free_path_1e-16_ohm_m2": 30.2}, "structure": {"cell": {"a": 7.707}, "sites": [["Sr", "8c", 0.25, 0.25, 0.25], ["Al", "4a", 0, 0, 0], ["Ir", "4b", 0.5, 0.5, 0.5], ["O", "24e", 0.2456, 0, 0]], "relaxed_in": "r²SCAN", "starting_structure": "a calculated one from the Alexandria database"}, "ground_state": {"method": "r²SCAN", "program": "dft", "energy_above_hull_meV_per_atom": 0, "magnetic_order": "antiferromagnetic"}, "notes_on_the_results": {"notes": ["On their own k-mesh, these sums have 0.27 states per eV and atom at the Fermi level.", "The remaining notes are on the crystal's structure and ground state.", "The Ir ions lie on a symmetry axis and, by a rough count from the net moment, may have their d level partly filled. Uniform strains that split it led to no clearly lower state, but no run started from a Jahn–Teller distortion that alternates from ion to ion. So r²SCAN could have missed a gap that needs such a distortion, or an order of the orbitals or charges.", "By the formula's charges, its Ir has four 5d electrons, and in an octahedron spin–orbit coupling usually leaves such an ion with no moment (J = 0). So the real crystal may well have no moments on Ir, and no order of them. In our tests K₂OsBr₆ and Ba₂YIrO₆ kept their moments even with the coupling, though both are really non-magnetic (Warzanowski et al., doi:10.1103/PhysRevB.108.125120, 2023; and Hammerath et al., arXiv:1707.06027, 2017)."]}, "run_times": {"this_property": ["r²SCAN single point with band energies, 5 runs (20 atoms, 512 k-points, spin-polarised): from 17 s (bands at 48 k-points) to 47 s (bands at 320 k-points) on 16 vCPUs (AMD EPYC), summing to 2.7 min.", "BoltzTraP2, band interpolation and Boltzmann transport, 3 runs (20 atoms, 10 bands): from 4 s (48 irreducible k-points) to 6 s (290 irreducible k-points) on 4 vCPUs (AMD EPYC), summing to 15 s.", "Together these used 44 vCPU-minutes."]}}